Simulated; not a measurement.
{"material": "amorphous Sc₂Sn₂O₇ on 4H-SiC", "family": "amorphous insulators on GaN and silicon carbide", "design": {"channel": "4H-SiC", "host": "Sc", "guest": "Sn", "share": 0.5, "nitrogen": 0}, "what": "one periodic stack of amorphous Sc₂Sn₂O₇ and 4H-SiC(0001), with two interfaces", "formula": "Sc18Sn18C120H24O75Si120", "method": "Quenched from the melt with the learned potential PET-MAD, and partly relaxed in r²SCAN with the channel's inner planes held. The barriers use this stack's line-up, HSE06 edges for the channel, and dielectric-dependent PBE0 edges for the vibrating glass. The channel is two mirrored halves, whose backs are capped with hydrogen and face each other across a gap.", "check_against_measurements": {"summary": "Barriers for holes were compared with 18 photoemission values from three groups, mostly of simple oxides on GaN. A change of insulator within one group's values was 0.63 eV off, against 1.03 eV for predicting no change, but among the metal oxides alone it was hardly better than predicting no change. Barriers for electrons failed the same check (1.6 eV off, no better than no change), and oxynitrides, the interface's own dipole and the other properties are unchecked.", "properties": {"barrier for holes": {"bar": "missed, with an error in a change of 0.63 eV, where 0.5 was allowed and predicting no change gives 1.03", "least_change_taken_as_resolved": "0.65 eV"}}, "failed": {"barrier for electrons": "an error in a change of 1.63 eV, against a bar of 0.50 and 1.60 for predicting no change"}}, "known_limit": "Against 12 measured cases on GaN and SiC, ten of this method's conduction edges were within about 0.8 eV, as often high as low. MgO's was about 3 eV too low, and that of an oxide of Al and Ti 1.5 eV too high. So a change in the barrier for electrons between insulators was no better than predicting none.", "caveats": ["By our own rule, a cell is partly crystallised if its cations' strongest Bragg peak is over half a perfect crystal's. Glassy ones have 0.15 to 0.4 of it, and some lie between.", "The hybrid's gaps of these glasses can miss those of real films by about 2 eV either way. Silica's is 9.9 eV against a measured 8.9 (Afanas'ev and Stesmans, 2000), and MgO's barriers on GaN are 2.3 eV for holes and 0.1 for electrons, against a measured 1.2 and 2.8 (Supardan and colleagues, 2019)."], "quench_ps": 14.1, "partly_crystallised": false, "strongest_bragg_peak_of_the_cations": 0.348, "barriers_ev": {"electrons": -0.471, "holes": 1.552}, "r2scan_gap_at_one_k_point_ev": 0.028, "largest_force_left_ev_angstrom": 0.161, "structure_from_learned_potential": {"lattice_angstrom": [[9.228, 5.328, 0.0], [-9.228, 5.328, 0.0], [0.0, 0.0, 43.623]], "sites_fractional": [["Si", 0.9952, 0.5029, 0.6275], ["Si", 0.1606, 0.8338, 0.6259], ["Si", 0.999, 0.0055, 0.6289], ["Si", 0.1664, 0.3384, 0.6292], ["Si", 0.3316, 0.6714, 0.6276], ["Si", 0.3308, 0.1666, 0.6283], ["Si", 0.501, 0.5028, 0.6308], ["Si", 0.6642, 0.8399, 0.63], ["Si", 0.499, 0.0028, 0.6267], ["Si", 0.6608, 0.3358, 0.6298], ["Si", 0.8332, 0.6713, 0.6288], ["Si", 0.8289, 0.1678, 0.6289], ["C", 0.1623, 0.6674, 0.6126], ["C", 0.331, 0.0007, 0.6131], ["C", 0.167, 0.1714, 0.6138], ["C", 0.3348, 0.5034, 0.6145], ["C", 0.4992, 0.8368, 0.613], ["C", 0.497, 0.3353, 0.6144], ["C", 0.6653, 0.671, 0.6154], ["C", 0.8313, 0.0031, 0.614], ["C", 0.6646, 0.1712, 0.6136], ["C", 0.8282, 0.5015, 0.6139], ["C", 0.9963, 0.8368, 0.6129], ["C", 0.9976, 0.3354, 0.6142], ["Si", 0.1657, 0.6664, 0.5702], ["Si", 0.333, 0.0002, 0.5702], ["Si", 0.1668, 0.1678, 0.5709], ["Si", 0.334, 0.5002, 0.5713], ["Si", 0.5003, 0.8338, 0.5705], ["Si", 0.4995, 0.334, 0.5712], ["Si", 0.6662, 0.6675, 0.5717], ["Si", 0.8328, 0.0004, 0.5711], ["Si", 0.6666, 0.1678, 0.5707], ["Si", 0.832, 0.5, 0.5709], ["Si", 0.9988, 0.8338, 0.5704], ["Si", 0.9996, 0.3333, 0.571], ["C", 0.1667, 0.5, 0.5562], ["C", 0.3333, 0.8333, 0.5562], ["C", 0.1667, 1.0, 0.5562], ["C", 0.3333, 0.3333, 0.5562], ["C", 0.5, 0.6667, 0.5562], ["C", 0.5, 0.1667, 0.5562], ["C", 0.6667, 0.5, 0.5562], ["C", 0.8333, 0.8333, 0.5562], ["C", 0.6667, 1.0, 0.5562], ["C", 0.8333, 0.3333, 0.5562], ["C", 0.0, 0.6667, 0.5562], ["C", 0.0, 0.1667, 0.5562], ["Si", 0.1667, 0.5, 0.5128], ["Si", 0.3333, 0.8333, 0.5128], ["Si", 0.1667, 1.0, 0.5128], ["Si", 0.3333, 0.3333, 0.5128], ["Si", 0.5, 0.6667, 0.5128], ["Si", 0.5, 0.1667, 0.5128], ["Si", 0.6667, 0.5, 0.5128], ["Si", 0.8333, 0.8333, 0.5128], ["Si", 0.6667, 1.0, 0.5128], ["Si", 0.8333, 0.3333, 0.5128], ["Si", 0.0, 0.6667, 0.5128], ["Si", 0.0, 0.1667, 0.5128], ["C", 0.1667, 0.6667, 0.4983], ["C", 0.3333, 0.0, 0.4983], ["C", 0.1667, 0.1667, 0.4983], ["C", 0.3333, 0.5, 0.4983], ["C", 0.5, 0.8333, 0.4983], ["C", 0.5, 0.3333, 0.4983], ["C", 0.6667, 0.6667, 0.4983], ["C", 0.8333, 0.0, 0.4983], ["C", 0.6667, 0.1667, 0.4983], ["C", 0.8333, 0.5, 0.4983], ["C", 0.0, 0.8333, 0.4983], ["C", 0.0, 0.3333, 0.4983], ["Si", 0.1667, 0.6667, 0.455], ["Si", 0.3333, 0.0, 0.455], ["Si", 0.1667, 0.1667, 0.455], ["Si", 0.3333, 0.5, 0.455], ["Si", 0.5, 0.8333, 0.455], ["Si", 0.5, 0.3333, 0.455], ["Si", 0.6667, 0.6667, 0.455], ["Si", 0.8333, 0.0, 0.455], ["Si", 0.6667, 0.1667, 0.455], ["Si", 0.8333, 0.5, 0.455], ["Si", 0.0, 0.8333, 0.455], ["Si", 0.0, 0.3333, 0.455], ["C", 1.0, 0.5, 0.4407], ["C", 0.1667, 0.8333, 0.4407], ["C", 0.0, 0.0, 0.4407], ["C", 0.1667, 0.3333, 0.4407], ["C", 0.3333, 0.6667, 0.4407], ["C", 0.3333, 0.1667, 0.4407], ["C", 0.5, 0.5, 0.4407], ["C", 0.6667, 0.8333, 0.4407], ["C", 0.5, 1.0, 0.4407], ["C", 0.6667, 0.3333, 0.4407], ["C", 0.8333, 0.6667, 0.4407], ["C", 0.8333, 0.1667, 0.4407], ["Si", 1.0, 0.5, 0.3973], ["Si", 0.1667, 0.8333, 0.3973], ["Si", 0.0, 0.0, 0.3973], ["Si", 0.1667, 0.3333, 0.3973], ["Si", 0.3333, 0.6667, 0.3973], ["Si", 0.3333, 0.1667, 0.3973], ["Si", 0.5, 0.5, 0.3973], ["Si", 0.6667, 0.8333, 0.3973], ["Si", 0.5, 1.0, 0.3973], ["Si", 0.6667, 0.3333, 0.3973], ["Si", 0.8333, 0.6667, 0.3973], ["Si", 0.8333, 0.1667, 0.3973], ["C", 0.1667, 0.6667, 0.3829], ["C", 0.3333, 0.0, 0.3829], ["C", 0.1667, 0.1667, 0.3829], ["C", 0.3333, 0.5, 0.3829], ["C", 0.5, 0.8333, 0.3829], ["C", 0.5, 0.3333, 0.3829], ["C", 0.6667, 0.6667, 0.3829], ["C", 0.8333, 0.0, 0.3829], ["C", 0.6667, 0.1667, 0.3829], ["C", 0.8333, 0.5, 0.3829], ["C", 0.0, 0.8333, 0.3829], ["C", 0.0, 0.3333, 0.3829], ["H", 0.1667, 0.6667, 0.3583], ["H", 0.3333, 0.0, 0.3583], ["H", 0.1667, 0.1667, 0.3583], ["H", 0.3333, 0.5, 0.3583], ["H", 0.5, 0.8333, 0.3583], ["H", 0.5, 0.3333, 0.3583], ["H", 0.6667, 0.6667, 0.3583], ["H", 0.8333, 0.0, 0.3583], ["H", 0.6667, 0.1667, 0.3583], ["H", 0.8333, 0.5, 0.3583], ["H", 0.0, 0.8333, 0.3583], ["H", 0.0, 0.3333, 0.3583], ["Si", 0.0016, 0.4981, 0.999], ["Si", 0.1688, 0.8327, 0.9996], ["Si", 0.003, 0.9995, 0.9998], ["Si", 0.1677, 0.3289, 0.9996], ["Si", 0.3338, 0.6645, 0.9988], ["Si", 0.3359, 0.1658, 0.9984], ["Si", 0.499, 0.4977, 0.9991], ["Si", 0.6662, 0.8317, 0.9988], ["Si", 0.4999, 0.0002, 0.0008], ["Si", 0.6689, 0.3341, 0.9972], ["Si", 0.8376, 0.6686, 0.0009], ["Si", 0.8334, 0.1653, 0.9973], ["C", 0.1668, 0.6653, 0.014], ["C", 0.3327, 0.9991, 0.0145], ["C", 0.1695, 0.165, 0.0146], ["C", 0.3335, 0.498, 0.0143], ["C", 0.5003, 0.8322, 0.0144], ["C", 0.5021, 0.3327, 0.0135], ["C", 0.6672, 0.6653, 0.0138], ["C", 0.8342, 0.9995, 0.0135], ["C", 0.669, 0.1681, 0.0137], ["C", 0.8354, 0.4994, 0.0138], ["C", 0.0034, 0.8336, 0.015], ["C", 0.0002, 0.3314, 0.0133], ["Si", 0.1666, 0.6664, 0.0572], ["Si", 0.3328, 0.9999, 0.0575], ["Si", 0.1675, 0.1665, 0.0574], ["Si", 0.3334, 0.4996, 0.0572], ["Si", 0.5001, 0.833, 0.0573], ["Si", 0.5004, 0.3331, 0.0569], ["Si", 0.6665, 0.6664, 0.0572], ["Si", 0.8332, 0.0002, 0.0569], ["Si", 0.6676, 0.1674, 0.0569], ["Si", 0.8335, 0.4994, 0.0571], ["Si", 0.0009, 0.8336, 0.0577], ["Si", 0.9997, 0.3328, 0.0569], ["C", 0.1667, 0.5, 0.072], ["C", 0.3333, 0.8333, 0.072], ["C", 0.1667, 1.0, 0.072], ["C", 0.3333, 0.3333, 0.072], ["C", 0.5, 0.6667, 0.072], ["C", 0.5, 0.1667, 0.072], ["C", 0.6667, 0.5, 0.072], ["C", 0.8333, 0.8333, 0.072], ["C", 0.6667, 1.0, 0.072], ["C", 0.8333, 0.3333, 0.072], ["C", 0.0, 0.6667, 0.072], ["C", 0.0, 0.1667, 0.072], ["Si", 0.1667, 0.5, 0.1154], ["Si", 0.3333, 0.8333, 0.1154], ["Si", 0.1667, 1.0, 0.1154], ["Si", 0.3333, 0.3333, 0.1154], ["Si", 0.5, 0.6667, 0.1154], ["Si", 0.5, 0.1667, 0.1154], ["Si", 0.6667, 0.5, 0.1154], ["Si", 0.8333, 0.8333, 0.1154], ["Si", 0.6667, 1.0, 0.1154], ["Si", 0.8333, 0.3333, 0.1154], ["Si", 0.0, 0.6667, 0.1154], ["Si", 0.0, 0.1667, 0.1154], ["C", 0.1667, 0.6667, 0.1299], ["C", 0.3333, 0.0, 0.1299], ["C", 0.1667, 0.1667, 0.1299], ["C", 0.3333, 0.5, 0.1299], ["C", 0.5, 0.8333, 0.1299], ["C", 0.5, 0.3333, 0.1299], ["C", 0.6667, 0.6667, 0.1299], ["C", 0.8333, 0.0, 0.1299], ["C", 0.6667, 0.1667, 0.1299], ["C", 0.8333, 0.5, 0.1299], ["C", 0.0, 0.8333, 0.1299], ["C", 0.0, 0.3333, 0.1299], ["Si", 0.1667, 0.6667, 0.1732], ["Si", 0.3333, 0.0, 0.1732], ["Si", 0.1667, 0.1667, 0.1732], ["Si", 0.3333, 0.5, 0.1732], ["Si", 0.5, 0.8333, 0.1732], ["Si", 0.5, 0.3333, 0.1732], ["Si", 0.6667, 0.6667, 0.1732], ["Si", 0.8333, 0.0, 0.1732], ["Si", 0.6667, 0.1667, 0.1732], ["Si", 0.8333, 0.5, 0.1732], ["Si", 0.0, 0.8333, 0.1732], ["Si", 0.0, 0.3333, 0.1732], ["C", 1.0, 0.5, 0.1875], ["C", 0.1667, 0.8333, 0.1875], ["C", 0.0, 0.0, 0.1875], ["C", 0.1667, 0.3333, 0.1875], ["C", 0.3333, 0.6667, 0.1875], ["C", 0.3333, 0.1667, 0.1875], ["C", 0.5, 0.5, 0.1875], ["C", 0.6667, 0.8333, 0.1875], ["C", 0.5, 1.0, 0.1875], ["C", 0.6667, 0.3333, 0.1875], ["C", 0.8333, 0.6667, 0.1875], ["C", 0.8333, 0.1667, 0.1875], ["Si", 1.0, 0.5, 0.2309], ["Si", 0.1667, 0.8333, 0.2309], ["Si", 0.0, 0.0, 0.2309], ["Si", 0.1667, 0.3333, 0.2309], ["Si", 0.3333, 0.6667, 0.2309], ["Si", 0.3333, 0.1667, 0.2309], ["Si", 0.5, 0.5, 0.2309], ["Si", 0.6667, 0.8333, 0.2309], ["Si", 0.5, 1.0, 0.2309], ["Si", 0.6667, 0.3333, 0.2309], ["Si", 0.8333, 0.6667, 0.2309], ["Si", 0.8333, 0.1667, 0.2309], ["C", 0.1667, 0.6667, 0.2453], ["C", 0.3333, 0.0, 0.2453], ["C", 0.1667, 0.1667, 0.2453], ["C", 0.3333, 0.5, 0.2453], ["C", 0.5, 0.8333, 0.2453], ["C", 0.5, 0.3333, 0.2453], ["C", 0.6667, 0.6667, 0.2453], ["C", 0.8333, 0.0, 0.2453], ["C", 0.6667, 0.1667, 0.2453], ["C", 0.8333, 0.5, 0.2453], ["C", 0.0, 0.8333, 0.2453], ["C", 0.0, 0.3333, 0.2453], ["H", 0.1667, 0.6667, 0.2699], ["H", 0.3333, 0.0, 0.2699], ["H", 0.1667, 0.1667, 0.2699], ["H", 0.3333, 0.5, 0.2699], ["H", 0.5, 0.8333, 0.2699], ["H", 0.5, 0.3333, 0.2699], ["H", 0.6667, 0.6667, 0.2699], ["H", 0.8333, 0.0, 0.2699], ["H", 0.6667, 0.1667, 0.2699], ["H", 0.8333, 0.5, 0.2699], ["H", 0.0, 0.8333, 0.2699], ["H", 0.0, 0.3333, 0.2699], ["Sn", 0.2736, 0.8933, 0.8054], ["Sc", 0.0897, 0.5363, 0.8003], ["O", 0.6594, 0.8757, 0.7346], ["O", 0.919, 0.9403, 0.7839], ["O", 0.6597, 0.8275, 0.9616], ["O", 0.1367, 0.6298, 0.9045], ["O", 0.1069, 0.8789, 0.8347], ["O", 0.3217, 0.6765, 0.6637], ["O", 0.0095, 0.9972, 0.9633], ["O", 0.6178, 0.4026, 0.8102], ["O", 0.1593, 0.7302, 0.7756], ["Sc", 0.6702, 0.6331, 0.9327], ["O", 0.5389, 0.849, 0.8522], ["Sn", 0.4398, 0.227, 0.7942], ["O", 0.4194, 0.0795, 0.8276], ["O", 0.2372, 0.4281, 0.9105], ["Sc", 0.0308, 0.3314, 0.9285], ["O", 0.1043, 0.1502, 0.8449], ["O", 0.6673, 0.3434, 0.8658], ["O", 0.8227, 0.6632, 0.7839], ["O", 0.496, 0.4954, 0.9615], ["O", 0.5362, 0.6695, 0.9044], ["Sn", 0.4505, 0.7205, 0.8176], ["O", 0.5334, 0.4198, 0.9053], ["O", 0.3426, 0.3292, 0.7187], ["O", 0.8771, 0.3312, 0.8964], ["O", 0.7792, 0.4997, 0.7189], ["Sc", 0.739, 0.7724, 0.7562], ["O", 0.9168, 0.8154, 0.729], ["O", 0.5486, 0.1392, 0.9103], ["Sc", 0.821, 0.3357, 0.6934], ["O", 0.4966, 0.0048, 0.9638], ["O", 0.8516, 0.94, 0.849], ["O", 0.2361, 0.1183, 0.9067], ["O", 0.3121, 0.9402, 0.8769], ["O", 0.1663, 0.3455, 0.6666], ["O", 0.0002, 0.3966, 0.7184], ["O", 0.319, 0.5906, 0.7246], ["Sn", 0.692, 0.3465, 0.9139], ["Sn", 0.64, 0.9778, 0.6993], ["Sc", 0.3437, 0.6506, 0.9183], ["O", 0.8393, 0.6753, 0.666], ["O", 0.6522, 0.8053, 0.7989], ["Sn", 0.9714, 0.7093, 0.7007], ["O", 0.1505, 0.8366, 0.6631], ["Sc", 0.0732, 0.996, 0.7531], ["O", 0.4413, 0.9329, 0.7194], ["O", 0.6578, 0.8537, 0.6668], ["O", 0.5578, 0.2941, 0.7534], ["O", 0.4092, 0.5367, 0.8399], ["Sc", 0.9162, 0.1387, 0.8633], ["Sn", 0.2284, 0.3479, 0.8293], ["O", 0.002, 0.4957, 0.9607], ["Sn", 0.3169, 0.9681, 0.691], ["Sc", 0.6437, 0.9842, 0.9364], ["O", 0.9962, 0.1513, 0.9059], ["Sc", 0.1724, 0.533, 0.6919], ["O", 0.3272, 0.1514, 0.6657], ["O", 0.3782, 0.2855, 0.8455], ["O", 0.8854, 0.4031, 0.7796], ["O", 0.1701, 0.83, 0.9613], ["Sn", 0.7113, 0.0248, 0.7946], ["O", 0.4632, 0.8972, 0.7887], ["O", 0.6563, 0.3392, 0.6675], ["Sc", 0.3345, 0.3287, 0.9314], ["O", 0.0575, 0.3789, 0.8364], ["Sn", 0.129, 0.7398, 0.8674], ["O", 0.0637, 0.8289, 0.9047], ["Sn", 0.929, 0.2473, 0.7519], ["O", 0.1899, 0.0131, 0.7147], ["O", 0.75, 0.1474, 0.8361], ["O", 0.3401, 0.1643, 0.9611], ["O", 0.445, 0.8703, 0.9132], ["O", 0.2649, 0.0423, 0.7775], ["Sc", 0.326, 0.7575, 0.7475], ["O", 0.9725, 0.5832, 0.8395], ["O", 0.5109, 0.5018, 0.668], ["O", 0.4961, 0.007, 0.6645], ["O", 0.3206, 0.3257, 0.7889], ["O", 0.8494, 0.6789, 0.9635], ["Sn", 0.0192, 0.9867, 0.9194], ["O", 0.6767, 0.3458, 0.9603], ["Sc", 0.881, 0.806, 0.8198], ["Sn", 0.5579, 0.4366, 0.7072], ["O", 0.5656, 0.5593, 0.7444], ["O", 0.7154, 0.0164, 0.8923], ["O", 0.0086, 0.0219, 0.6652], ["O", 0.8299, 0.1641, 0.9597], ["O", 0.2555, 0.718, 0.832], ["Sn", 0.3298, 0.4526, 0.7537], ["O", 0.3277, 0.6577, 0.9623], ["O", 0.1154, 0.3723, 0.775], ["O", 0.8156, 0.8301, 0.9118], ["O", 0.7414, 0.1679, 0.7234], ["O", 0.165, 0.3156, 0.9626], ["Sn", 0.5668, 0.4571, 0.8569], ["O", 0.7096, 0.6636, 0.8517], ["O", 0.8172, 0.5612, 0.9121], ["O", 0.9878, 0.5032, 0.665], ["O", 0.3284, 0.6074, 0.7827], ["Sc", 0.1551, 0.1709, 0.6936], ["Sn", 0.6847, 0.818, 0.8768], ["Sc", 0.5388, 0.0237, 0.8714], ["O", 0.1548, 0.7155, 0.7124], ["Sc", 0.3515, 0.9951, 0.9289], ["O", 0.0354, 0.1467, 0.7326], ["Sn", 0.0047, 0.6612, 0.9358], ["Sc", 0.8557, 0.3731, 0.8512], ["O", 0.8086, 0.167, 0.666], ["Sn", 0.7405, 0.4644, 0.7702], ["Sc", 0.2485, 0.0825, 0.8607]]}, "structure_after_r2scan": {"lattice_angstrom": [[9.228, 5.328, 0.0], [-9.228, 5.328, 0.0], [0.0, 0.0, 43.623]], "sites_fractional": [["Si", 0.9977, 0.5019, 0.6284], ["Si", 0.1608, 0.834, 0.6261], ["Si", 0.0019, 0.0067, 0.63], ["Si", 0.1683, 0.3373, 0.6296], ["Si", 0.3332, 0.6721, 0.6283], ["Si", 0.3328, 0.1673, 0.628], ["Si", 0.5016, 0.5042, 0.6292], ["Si", 0.666, 0.8386, 0.63], ["Si", 0.4975, 0.0011, 0.6277], ["Si", 0.6629, 0.3348, 0.6293], ["Si", 0.832, 0.6691, 0.6291], ["Si", 0.8293, 0.1659, 0.6289], ["C", 0.163, 0.667, 0.6132], ["C", 0.3307, 0.9992, 0.6132], ["C", 0.1671, 0.1706, 0.6138], ["C", 0.3338, 0.5032, 0.6145], ["C", 0.4999, 0.836, 0.6136], ["C", 0.4992, 0.3356, 0.6141], ["C", 0.6665, 0.6709, 0.6148], ["C", 0.8324, 0.0018, 0.6144], ["C", 0.6638, 0.1687, 0.6142], ["C", 0.8303, 0.5006, 0.6144], ["C", 0.9952, 0.8354, 0.6137], ["C", 0.9982, 0.3339, 0.6149], ["Si", 0.1662, 0.6666, 0.5704], ["Si", 0.3333, 0.0, 0.5703], ["Si", 0.167, 0.1679, 0.5709], ["Si", 0.3339, 0.5006, 0.5712], ["Si", 0.5006, 0.834, 0.5707], ["Si", 0.5003, 0.3342, 0.5709], ["Si", 0.6672, 0.6682, 0.5712], ["Si", 0.8336, 0.0004, 0.5712], ["Si", 0.6665, 0.1675, 0.5709], ["Si", 0.8329, 0.5002, 0.571], ["Si", 0.9988, 0.834, 0.5707], ["Si", 0.0001, 0.3334, 0.5712], ["C", 0.1667, 0.5, 0.5562], ["C", 0.3333, 0.8333, 0.5562], ["C", 0.1667, 1.0, 0.5562], ["C", 0.3333, 0.3333, 0.5562], ["C", 0.5, 0.6667, 0.5562], ["C", 0.5, 0.1667, 0.5562], ["C", 0.6667, 0.5, 0.5562], ["C", 0.8333, 0.8333, 0.5562], ["C", 0.6667, 1.0, 0.5562], ["C", 0.8333, 0.3333, 0.5562], ["C", 0.0, 0.6667, 0.5562], ["C", 0.0, 0.1667, 0.5562], ["Si", 0.1667, 0.5, 0.5128], ["Si", 0.3333, 0.8333, 0.5128], ["Si", 0.1667, 1.0, 0.5128], ["Si", 0.3333, 0.3333, 0.5128], ["Si", 0.5, 0.6667, 0.5128], ["Si", 0.5, 0.1667, 0.5128], ["Si", 0.6667, 0.5, 0.5128], ["Si", 0.8333, 0.8333, 0.5128], ["Si", 0.6667, 1.0, 0.5128], ["Si", 0.8333, 0.3333, 0.5128], ["Si", 0.0, 0.6667, 0.5128], ["Si", 0.0, 0.1667, 0.5128], ["C", 0.1667, 0.6667, 0.4983], ["C", 0.3333, 0.0, 0.4983], ["C", 0.1667, 0.1667, 0.4983], ["C", 0.3333, 0.5, 0.4983], ["C", 0.5, 0.8333, 0.4983], ["C", 0.5, 0.3333, 0.4983], ["C", 0.6667, 0.6667, 0.4983], ["C", 0.8333, 0.0, 0.4983], ["C", 0.6667, 0.1667, 0.4983], ["C", 0.8333, 0.5, 0.4983], ["C", 0.0, 0.8333, 0.4983], ["C", 0.0, 0.3333, 0.4983], ["Si", 0.1667, 0.6667, 0.455], ["Si", 0.3333, 0.0, 0.455], ["Si", 0.1667, 0.1667, 0.455], ["Si", 0.3333, 0.5, 0.455], ["Si", 0.5, 0.8333, 0.455], ["Si", 0.5, 0.3333, 0.455], ["Si", 0.6667, 0.6667, 0.455], ["Si", 0.8333, 0.0, 0.455], ["Si", 0.6667, 0.1667, 0.455], ["Si", 0.8333, 0.5, 0.455], ["Si", 0.0, 0.8333, 0.455], ["Si", 0.0, 0.3333, 0.455], ["C", 1.0, 0.5, 0.4407], ["C", 0.1667, 0.8333, 0.4407], ["C", 0.0, 0.0, 0.4407], ["C", 0.1667, 0.3333, 0.4407], ["C", 0.3333, 0.6667, 0.4407], ["C", 0.3333, 0.1667, 0.4407], ["C", 0.5, 0.5, 0.4407], ["C", 0.6667, 0.8333, 0.4407], ["C", 0.5, 1.0, 0.4407], ["C", 0.6667, 0.3333, 0.4407], ["C", 0.8333, 0.6667, 0.4407], ["C", 0.8333, 0.1667, 0.4407], ["Si", 1.0, 0.5, 0.3973], ["Si", 0.1667, 0.8333, 0.3973], ["Si", 0.0, 0.0, 0.3973], ["Si", 0.1667, 0.3333, 0.3973], ["Si", 0.3333, 0.6667, 0.3973], ["Si", 0.3333, 0.1667, 0.3973], ["Si", 0.5, 0.5, 0.3973], ["Si", 0.6667, 0.8333, 0.3973], ["Si", 0.5, 1.0, 0.3973], ["Si", 0.6667, 0.3333, 0.3973], ["Si", 0.8333, 0.6667, 0.3973], ["Si", 0.8333, 0.1667, 0.3973], ["C", 0.1667, 0.6667, 0.3829], ["C", 0.3333, 0.0, 0.3829], ["C", 0.1667, 0.1667, 0.3829], ["C", 0.3333, 0.5, 0.3829], ["C", 0.5, 0.8333, 0.3829], ["C", 0.5, 0.3333, 0.3829], ["C", 0.6667, 0.6667, 0.3829], ["C", 0.8333, 0.0, 0.3829], ["C", 0.6667, 0.1667, 0.3829], ["C", 0.8333, 0.5, 0.3829], ["C", 0.0, 0.8333, 0.3829], ["C", 0.0, 0.3333, 0.3829], ["H", 0.1667, 0.6667, 0.3583], ["H", 0.3333, 0.0, 0.3583], ["H", 0.1667, 0.1667, 0.3583], ["H", 0.3333, 0.5, 0.3583], ["H", 0.5, 0.8333, 0.3583], ["H", 0.5, 0.3333, 0.3583], ["H", 0.6667, 0.6667, 0.3583], ["H", 0.8333, 0.0, 0.3583], ["H", 0.6667, 0.1667, 0.3583], ["H", 0.8333, 0.5, 0.3583], ["H", 0.0, 0.8333, 0.3583], ["H", 0.0, 0.3333, 0.3583], ["Si", 0.0023, 0.497, 0.9992], ["Si", 0.1697, 0.8317, 0.9993], ["Si", 0.0045, 0.9989, 0.9994], ["Si", 0.1687, 0.3284, 0.9997], ["Si", 0.3347, 0.664, 0.999], ["Si", 0.3367, 0.1648, 0.9983], ["Si", 0.5001, 0.4973, 0.999], ["Si", 0.6668, 0.8324, 0.9989], ["Si", 0.5002, 0.9989, 0.0007], ["Si", 0.6699, 0.3335, 0.9971], ["Si", 0.8385, 0.6674, 0.0008], ["Si", 0.8352, 0.1653, 0.9975], ["C", 0.1664, 0.6636, 0.0142], ["C", 0.3324, 0.9974, 0.0145], ["C", 0.1691, 0.1631, 0.0147], ["C", 0.3335, 0.4961, 0.0144], ["C", 0.4993, 0.8304, 0.0147], ["C", 0.5017, 0.3307, 0.0137], ["C", 0.6673, 0.6643, 0.0136], ["C", 0.8346, 0.9982, 0.0136], ["C", 0.6683, 0.1661, 0.0137], ["C", 0.8348, 0.4971, 0.014], ["C", 0.0031, 0.832, 0.0149], ["C", 0.0005, 0.33, 0.0136], ["Si", 0.167, 0.6666, 0.0573], ["Si", 0.3331, 0.0, 0.0574], ["Si", 0.1679, 0.1666, 0.0574], ["Si", 0.3339, 0.4999, 0.0573], ["Si", 0.5002, 0.8331, 0.0574], ["Si", 0.5008, 0.3333, 0.0569], ["Si", 0.6669, 0.6666, 0.0571], ["Si", 0.834, 0.0005, 0.0569], ["Si", 0.6679, 0.1676, 0.0569], ["Si", 0.8338, 0.4994, 0.0571], ["Si", 0.0014, 0.8339, 0.0576], ["Si", 0.0002, 0.333, 0.057], ["C", 0.1667, 0.5, 0.072], ["C", 0.3333, 0.8333, 0.072], ["C", 0.1667, 1.0, 0.072], ["C", 0.3333, 0.3333, 0.072], ["C", 0.5, 0.6667, 0.072], ["C", 0.5, 0.1667, 0.072], ["C", 0.6667, 0.5, 0.072], ["C", 0.8333, 0.8333, 0.072], ["C", 0.6667, 1.0, 0.072], ["C", 0.8333, 0.3333, 0.072], ["C", 0.0, 0.6667, 0.072], ["C", 0.0, 0.1667, 0.072], ["Si", 0.1667, 0.5, 0.1154], ["Si", 0.3333, 0.8333, 0.1154], ["Si", 0.1667, 1.0, 0.1154], ["Si", 0.3333, 0.3333, 0.1154], ["Si", 0.5, 0.6667, 0.1154], ["Si", 0.5, 0.1667, 0.1154], ["Si", 0.6667, 0.5, 0.1154], ["Si", 0.8333, 0.8333, 0.1154], ["Si", 0.6667, 1.0, 0.1154], ["Si", 0.8333, 0.3333, 0.1154], ["Si", 0.0, 0.6667, 0.1154], ["Si", 0.0, 0.1667, 0.1154], ["C", 0.1667, 0.6667, 0.1299], ["C", 0.3333, 0.0, 0.1299], ["C", 0.1667, 0.1667, 0.1299], ["C", 0.3333, 0.5, 0.1299], ["C", 0.5, 0.8333, 0.1299], ["C", 0.5, 0.3333, 0.1299], ["C", 0.6667, 0.6667, 0.1299], ["C", 0.8333, 0.0, 0.1299], ["C", 0.6667, 0.1667, 0.1299], ["C", 0.8333, 0.5, 0.1299], ["C", 0.0, 0.8333, 0.1299], ["C", 0.0, 0.3333, 0.1299], ["Si", 0.1667, 0.6667, 0.1732], ["Si", 0.3333, 0.0, 0.1732], ["Si", 0.1667, 0.1667, 0.1732], ["Si", 0.3333, 0.5, 0.1732], ["Si", 0.5, 0.8333, 0.1732], ["Si", 0.5, 0.3333, 0.1732], ["Si", 0.6667, 0.6667, 0.1732], ["Si", 0.8333, 0.0, 0.1732], ["Si", 0.6667, 0.1667, 0.1732], ["Si", 0.8333, 0.5, 0.1732], ["Si", 0.0, 0.8333, 0.1732], ["Si", 0.0, 0.3333, 0.1732], ["C", 1.0, 0.5, 0.1875], ["C", 0.1667, 0.8333, 0.1875], ["C", 0.0, 0.0, 0.1875], ["C", 0.1667, 0.3333, 0.1875], ["C", 0.3333, 0.6667, 0.1875], ["C", 0.3333, 0.1667, 0.1875], ["C", 0.5, 0.5, 0.1875], ["C", 0.6667, 0.8333, 0.1875], ["C", 0.5, 1.0, 0.1875], ["C", 0.6667, 0.3333, 0.1875], ["C", 0.8333, 0.6667, 0.1875], ["C", 0.8333, 0.1667, 0.1875], ["Si", 1.0, 0.5, 0.2309], ["Si", 0.1667, 0.8333, 0.2309], ["Si", 0.0, 0.0, 0.2309], ["Si", 0.1667, 0.3333, 0.2309], ["Si", 0.3333, 0.6667, 0.2309], ["Si", 0.3333, 0.1667, 0.2309], ["Si", 0.5, 0.5, 0.2309], ["Si", 0.6667, 0.8333, 0.2309], ["Si", 0.5, 1.0, 0.2309], ["Si", 0.6667, 0.3333, 0.2309], ["Si", 0.8333, 0.6667, 0.2309], ["Si", 0.8333, 0.1667, 0.2309], ["C", 0.1667, 0.6667, 0.2453], ["C", 0.3333, 0.0, 0.2453], ["C", 0.1667, 0.1667, 0.2453], ["C", 0.3333, 0.5, 0.2453], ["C", 0.5, 0.8333, 0.2453], ["C", 0.5, 0.3333, 0.2453], ["C", 0.6667, 0.6667, 0.2453], ["C", 0.8333, 0.0, 0.2453], ["C", 0.6667, 0.1667, 0.2453], ["C", 0.8333, 0.5, 0.2453], ["C", 0.0, 0.8333, 0.2453], ["C", 0.0, 0.3333, 0.2453], ["H", 0.1667, 0.6667, 0.2699], ["H", 0.3333, 0.0, 0.2699], ["H", 0.1667, 0.1667, 0.2699], ["H", 0.3333, 0.5, 0.2699], ["H", 0.5, 0.8333, 0.2699], ["H", 0.5, 0.3333, 0.2699], ["H", 0.6667, 0.6667, 0.2699], ["H", 0.8333, 0.0, 0.2699], ["H", 0.6667, 0.1667, 0.2699], ["H", 0.8333, 0.5, 0.2699], ["H", 0.0, 0.8333, 0.2699], ["H", 0.0, 0.3333, 0.2699], ["Sn", 0.2969, 0.8777, 0.8051], ["Sc", 0.0869, 0.5327, 0.8027], ["O", 0.6483, 0.8474, 0.7361], ["O", 0.9438, 0.9347, 0.7829], ["O", 0.6581, 0.8315, 0.9621], ["O", 0.1424, 0.624, 0.9054], ["O", 0.1228, 0.8655, 0.8337], ["O", 0.3247, 0.68, 0.6648], ["O", 0.0142, 0.9952, 0.963], ["O", 0.6226, 0.4071, 0.8105], ["O", 0.2125, 0.7115, 0.7752], ["Sc", 0.6714, 0.6168, 0.9324], ["O", 0.5442, 0.8299, 0.8543], ["Sn", 0.4548, 0.2129, 0.7971], ["O", 0.4422, 0.0598, 0.8285], ["O", 0.242, 0.4239, 0.9112], ["Sc", 0.0358, 0.3295, 0.9285], ["O", 0.1111, 0.1409, 0.8414], ["O", 0.67, 0.3324, 0.8656], ["O", 0.8388, 0.6559, 0.7844], ["O", 0.4959, 0.4907, 0.9616], ["O", 0.542, 0.66, 0.9057], ["Sn", 0.4786, 0.7047, 0.8187], ["O", 0.532, 0.4046, 0.9047], ["O", 0.3912, 0.3245, 0.7154], ["O", 0.8777, 0.3236, 0.8977], ["O", 0.8008, 0.4887, 0.7177], ["Sc", 0.7695, 0.7721, 0.7561], ["O", 0.9397, 0.8116, 0.7282], ["O", 0.5576, 0.1281, 0.9107], ["Sc", 0.8361, 0.3251, 0.6948], ["O", 0.4951, 0.9995, 0.964], ["O", 0.881, 0.9284, 0.8551], ["O", 0.2386, 0.1094, 0.9058], ["O", 0.3184, 0.9325, 0.8779], ["O", 0.1733, 0.3449, 0.6673], ["O", 0.0142, 0.3956, 0.7209], ["O", 0.3313, 0.5639, 0.725], ["Sn", 0.6936, 0.3371, 0.9133], ["Sn", 0.6545, 0.9705, 0.6999], ["Sc", 0.3516, 0.6452, 0.9186], ["O", 0.8282, 0.6599, 0.667], ["O", 0.6935, 0.8155, 0.803], ["Sn", 0.9763, 0.6926, 0.6987], ["O", 0.1456, 0.8334, 0.6636], ["Sc", 0.1044, 0.9994, 0.7529], ["O", 0.4607, 0.9224, 0.7207], ["O", 0.6626, 0.846, 0.6673], ["O", 0.5808, 0.2591, 0.7595], ["O", 0.4014, 0.5091, 0.8391], ["Sc", 0.9309, 0.1331, 0.8633], ["Sn", 0.221, 0.3324, 0.8223], ["O", 0.0031, 0.493, 0.9611], ["Sn", 0.3132, 0.9249, 0.6935], ["Sc", 0.6483, 0.9873, 0.9361], ["O", 0.005, 0.1485, 0.9065], ["Sc", 0.1853, 0.5261, 0.693], ["O", 0.3338, 0.1575, 0.6646], ["O", 0.3833, 0.2623, 0.8417], ["O", 0.8946, 0.4002, 0.7811], ["O", 0.1705, 0.8263, 0.9613], ["Sn", 0.7275, 0.0225, 0.795], ["O", 0.4961, 0.8873, 0.7908], ["O", 0.6637, 0.3369, 0.6679], ["Sc", 0.3347, 0.3199, 0.9309], ["O", 0.0513, 0.3573, 0.8402], ["Sn", 0.1418, 0.7325, 0.8674], ["O", 0.0666, 0.821, 0.9042], ["Sn", 0.9588, 0.2501, 0.7543], ["O", 0.2214, 0.0177, 0.7153], ["O", 0.7555, 0.1302, 0.8365], ["O", 0.3406, 0.1611, 0.9612], ["O", 0.4497, 0.863, 0.9138], ["O", 0.2789, 0.0255, 0.7801], ["Sc", 0.3986, 0.7512, 0.7494], ["O", 0.9817, 0.5733, 0.841], ["O", 0.5126, 0.5104, 0.6663], ["O", 0.4931, 0.9995, 0.6657], ["O", 0.3288, 0.3013, 0.7844], ["O", 0.851, 0.6729, 0.9636], ["Sn", 0.0221, 0.9788, 0.9189], ["O", 0.6746, 0.342, 0.9602], ["Sc", 0.8903, 0.8033, 0.82], ["Sn", 0.5956, 0.4448, 0.6983], ["O", 0.6128, 0.5464, 0.7414], ["O", 0.723, 0.0087, 0.8924], ["O", 0.0166, 0.0242, 0.6665], ["O", 0.8316, 0.1636, 0.9601], ["O", 0.2699, 0.7034, 0.8326], ["Sn", 0.3886, 0.4457, 0.7503], ["O", 0.3259, 0.6529, 0.9627], ["O", 0.1368, 0.3823, 0.7831], ["O", 0.8186, 0.8203, 0.915], ["O", 0.7698, 0.1539, 0.7244], ["O", 0.1658, 0.3126, 0.9629], ["Sn", 0.565, 0.4423, 0.8555], ["O", 0.7033, 0.6525, 0.8517], ["O", 0.8185, 0.5514, 0.9125], ["O", 0.9936, 0.5007, 0.6665], ["O", 0.4294, 0.612, 0.7784], ["Sc", 0.1848, 0.1705, 0.6921], ["Sn", 0.6961, 0.8101, 0.8787], ["Sc", 0.5451, 0.0124, 0.8705], ["O", 0.166, 0.7135, 0.7115], ["Sc", 0.3538, 0.9859, 0.9282], ["O", 0.0789, 0.1647, 0.7355], ["Sn", 0.0071, 0.6563, 0.9354], ["Sc", 0.8624, 0.3627, 0.8521], ["O", 0.8098, 0.1603, 0.6662], ["Sn", 0.7438, 0.4552, 0.7698], ["Sc", 0.2485, 0.0687, 0.8595]]}, "definitions": "The barrier for holes is the channel's valence edge less the insulator's, and that for electrons is the insulator's conduction edge less the channel's. By our own rule, the glass's valence edge passes over one filled level for every 20 anions, which in oxides usually puts it 0.2 to 0.7 eV under the highest, and with nitrogen can put it further. Its conduction edge passes over up to as many empty levels that are spread over fewer than ten atoms.", "run_times": ["r²SCAN and HSE06 on the channel's crystal (8 atoms): 8 s on 16 vCPUs (Intel Xeon).", "melt, quench and vibrations of the glass with PET-MAD, 6 runs (110 atoms): 2,367 to 4,949 s each on 4 vCPUs (AMD EPYC).", "r²SCAN relaxation of the glass in the DFT code, 6 runs (110 atoms): 185 to 1,303 s each on 16 vCPUs (AMD EPYC, Intel Xeon).", "levels of the glass in the DFT code, once with HSE06 and twice with dielectric-dependent PBE0, 6 runs (110 atoms): 324 to 819 s each on 16 vCPUs (AMD EPYC, Intel Xeon).", "melt and quench of the insulator on the channel with PET-MAD, 10 runs (279 atoms): 785 to 2,337 s each on 16 vCPUs (AMD EPYC, Intel Xeon).", "r²SCAN relaxation of the stack in the DFT code, 10 runs (375 atoms): 186 to 452 s each on 16 vCPUs (AMD EPYC, Intel Xeon)."]}